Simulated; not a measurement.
{"formula": "LaBiCu2O2S2", "space_group": "P4mm", "property": "point defect", "of": {"defect": "Cu vacancy"}, "method": {"name": "r²SCAN supercell at one k-point, searched from several starting structures in PBEsol, corrected for its size, and set against HSE06's band edges", "program": "VASP 6.6.1, with our DFT code for the band edges and the permittivity, and pydefect 0.10.1 for the correction"}, "notes": ["Charges from +1 to −1 were calculated, in a supercell of 64 atoms whose images lie 11.1 Å apart. There, at one mean-value k-point, away from Γ, VASP relaxed seven defect structures with PBEsol, and then, with r²SCAN, the best at each charge that the defect held. A relaxation stops, often at its first step in the second functional, once it is predicted to gain under 4 meV more in the first or 8 meV in the second, and that gain is counted. One that runs out of steps may have up to 50 meV left. The size correction (after Kumagai and Oba) uses a static permittivity of 22 to 44 by axis.", "The remaining notes are on the crystal's structure and ground state.", "r²SCAN binds monovalent Cu in oxides too weakly against divalent Cu and the metal, by about 0.1 eV for each Cu atom in our test against measurement. So it makes Cu₂O unstable against CuO and Cu, though the real one is stable.", "The ground state's two gaps alone don't show whether spin–orbit coupling has inverted the bands.", "r²SCAN puts Cu's and Ag's filled d levels too high, so such a compound's gap is typically 0.6 to 1.1 eV too narrow, and can close.", "With spin–orbit coupling a gap in r²SCAN is usually too narrow, unless the bands are inverted, so it needn't be nearer the real one than the gap without."], "values": {"host_band_gap_eV": 1.42, "stable_charges": [0, -1], "transition_levels": [{"charges": "0/-1", "above_valence_band_eV": 0.02, "below_conduction_band_eV": 1.4, "kind": "shallow acceptor"}], "formation_energy_with_fermi_level_at_valence_band_top_eV": {"0": 0.99, "-1": 1.01}, "formation_energy_with_fermi_level_in_mid_gap_eV": 0.3, "growth_for_these_energies": {"favours_the_defect": "most", "chemical_potentials_from_elements_at_0_K_eV": {"Cu": -0.03}, "in_equilibrium_with": ["elemental Bi", "solid BiCuOS from OQMD", "solid LaCuOS from the Materials Project", "solid Bi₂S₃ from the Materials Project", "solid La₂O₂(SO₄) from the Materials Project"]}, "opposite_growth": {"chemical_potentials_from_elements_at_0_K_eV": {"Cu": 0.0}, "in_equilibrium_with": ["elemental Cu"], "adds_to_formation_energy_eV": 0.03}}, "structure": {"cell": {"a": 3.924, "c": 8.579}, "sites": [["La", "1a", 0, 0, 0], ["Bi", "1b", 0.5, 0.5, 0.2965], ["Cu", "2c", 0.5, 0, 0.6567], ["O", "2c", 0.5, 0, 0.1614], ["S", "1a", 0, 0, 0.5071], ["S", "1b", 0.5, 0.5, 0.8286]], "relaxed_in": "r²SCAN", "starting_structure": "a calculated one from the Open Quantum Materials Database"}, "ground_state": {"method": "r²SCAN", "program": "our DFT code", "energy_above_hull_meV_per_atom": 2, "magnetic_order": "none"}, "notes_on_the_results": {"notes": ["Aligned by the mean electrostatic potential, HSE06's valence-band top lies 0.66 eV below r²SCAN's, and its conduction-band bottom 0.01 eV above r²SCAN's, whose gap is 0.75 eV with the supercell's settings. These values leave out spin–orbit coupling, which narrows the ground state's gap by 0.22 eV. Unless it is said below, a deep level stays put while those edges move, so its depth changes by that edge's shift.", "The level (0/−1) is shallow: no deeper state of its hole was found by a search that began in PBEsol, and a hydrogen-like model with a calculated band mass of 2.1 free-electron masses binds it by roughly 0.023 eV.", "At a charge of −1, its 4 nearest S (at first 2.34 to 2.45 Å away) move about 0.05 Å outwards, and its 4 nearest Cu (at first 2.77 Å away) move about 0.1 Å inwards.", "These energies put the crystal 2 meV per atom above its competing phases of other formulas, which is within the functional's error, so it is taken as level with them, which narrows the chemical potentials' range or fixes them.", "O₂ is taken as no richer than at 1000 K and 1 bar, and all else is at 0 K. With the Fermi level less than 0.41 eV below the conduction-band bottom its energy is below zero, so it would form until it had pushed the Fermi level back."], "on_the_method": {"known_error": "This sort of defect wasn't checked systematically, but donors' levels deeper than 0.1 eV were 0.4 eV from measured ones on average, and anion vacancies' 0.6 eV; formation energies were 0.5 eV off for Schottky and Frenkel pairs, nearly all in halides, and a like calculation of neutral oxygen vacancies was 0.8 eV off."}}, "run_times": {"this_property": ["Our DFT code, r²SCAN single point, 2 runs (8 atoms): 11 s (64 k-points) and 16 s (294 k-points) on 4 vCPUs (Intel Xeon).", "Our DFT code, HSE06 single point (8 atoms, 128 k-points): 41 s on 16 vCPUs (Intel Xeon).", "Our DFT code, r²SCAN single point with band energies (8 atoms, 128 k-points, bands at 4 k-points): 11 s on 4 vCPUs (Intel Xeon).", "Our DFT code, r²SCAN DFPT Γ-point phonons, permittivity and Born charges with their ground state (8 atoms, 294 k-points, further k-points of its own for the field's response): 53 s on 16 vCPUs (AMD EPYC).", "pydefect, finite-size charge corrections, 6 runs: 2 to 4 s each on 4 vCPUs, summing to 15 s.", "Its runs, timed or not, include those on the perfect crystal, and any on an element, but not those behind its hull of competing phases."]}}